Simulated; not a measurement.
{"formula": "CdSc2Se4", "space_group": "Fd-3m", "property": "band gap", "method": {"name": "HSE06, without phonons or spin–orbit coupling, but for the values that name the coupling", "program": "dft", "known_error": "In our tests on 150 semiconductors to which it gave 1 to 4 eV, HSE06 missed the measured gap by 0.3 eV on average, and was up to about 1 eV too narrow in ionic ones."}, "notes": ["The change that spin–orbit coupling makes to the gap is from HSE06 made self-consistent with it.", "In our tests on 16 gaps under 4 eV, HSE06 with the coupling was 0.2 eV narrower than measured on average, and it can be 1 eV narrower in an ionic crystal."], "values": {"band_gap_eV": 1.35, "gap_type": "direct", "valence_top_at": "Γ", "conduction_bottom_at": "Γ", "least_direct_gap_eV": 1.35, "band_gap_with_spin_orbit_eV": 1.2, "least_direct_gap_with_spin_orbit_eV": 1.2}, "structure": {"origin_choice": 2, "cell": {"a": 11.229}, "sites": [["Cd", "8a", 0.125, 0.125, 0.125], ["Sc", "16d", 0.5, 0.5, 0.5], ["Se", "32e", 0.2596, 0.2596, 0.2596]], "relaxed_in": "r²SCAN+rVV10", "starting_structure": "a calculated one from the Materials Project"}, "ground_state": {"method": "r²SCAN+rVV10", "program": "dft", "energy_above_hull_meV_per_atom": 0, "band_gap_eV": 0.86, "magnetic_order": "none"}, "run_times": {"this_property": ["HSE06 single point (14 atoms, 4×4×4 k-mesh): 27 s on 16 vCPUs (AMD EPYC).", "r²SCAN+SOC single point with band energies (14 atoms, 4×4×4 k-mesh, with a search for the band edges over many further k-points): 14 s on 16 vCPUs (AMD EPYC).", "HSE06 single point with band energies (14 atoms, 3×3×3 k-mesh, bands at 1 k-point): 33 s on 16 vCPUs (AMD EPYC).", "HSE06+SOC single point (14 atoms, 3×3×3 k-mesh): 93 s on 32 vCPUs (AMD EPYC).", "r²SCAN single point, 2 runs (14 atoms): 6 s (3×3×3 k-mesh) and 10 s (5×5×5 k-mesh) on 4 vCPUs (AMD EPYC).", "r²SCAN single point with band energies, 2 runs (14 atoms, 4×4×4 k-mesh): 10 s (bands at 2 k-points) and 20 s (bands at 32 k-points) on 4 vCPUs (AMD EPYC).", "Together these used 72 vCPU-minutes."]}}